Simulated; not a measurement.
{"property": "capture of carriers at a defect's level", "host": "bixbyite In₂O₃", "formula": "In2O3", "space_group": "Ia-3", "defect": "Mo on a site of In next to N on a site of O", "symbol": "Mo_In–N_O", "level": "(+2/+1)", "lies_on": "site 2 of In's 2 kinds (6 O at a mean 2.19 Å in the crystal)", "method": "Every value is calculated by DFT, and not measured, in our plane-wave PAW DFT code. Each is under its method's name: the screened hybrid HSE06; DD-r²SCAN, which is r²SCAN with a share of 1/ε∞ = 0.232 of unscreened exact exchange; the middle-range hybrid HISS; or plain r²SCAN, whose gap is too narrow. The cell has 160 sites, on r²SCAN's lattice, with one mean-value k-point and smooth cutoffs centred on 510 eV (HSE06 and HISS) and 540 eV (DD-r²SCAN and r²SCAN). Each charge's start came from a search of many sites, shapes and spins in r²SCAN and HSE06, on an earlier build. HSE06 relaxed those starts. To find two states that a downhill path joins, one charge's structure is then given the other charge and relaxed. Each method relaxed both states at those spins, and followed each along the line through the minima, with closed shells kept unpolarised. Lower electronic states were searched for at both minima's structures, and not at the other points. The points take a looser SCF tolerance than the default, which moved a test's energy by under 0.2 meV. Where the carrier leaves its orbital on the defect, the difference of the two curves is extended as a straight line. Levels have Kumagai and Oba's correction (Phys. Rev. B 89, 195205), and count from that method's own band edges. The ions beyond the cell are added, as a second vibration that a point charge displaces, to the relaxation energies, Huang–Rhys factors, light, barriers and cross-sections. Cross-sections follow Alkauskas, Yan and Van de Walle (Phys. Rev. B 90, 075202), on each method's anharmonic curves. All take HSE06's electron–phonon coupling with the bands within 26 meV of the edge, uncorrected for the cell's charge, and a point charge's Sommerfeld factor at HSE06's harmonic mean mass. That analysis is by our own code. There is no spin–orbit coupling, dispersion term, vibrational entropy or narrowing of the gap by vibrations.", "lab_check": {"result": "This kind missed most of the marks that were set before it was compared with measurements. Only its levels passed. The figures are HSE06's, mostly for Si, Ge and GaN, and no gate oxide or silicon nitride was checked.", "levels": "Passed in HSE06 and DD-r²SCAN, and missed in the other two. 55 of 57 were found, and missed by 0.13 eV on average (10% of the gap), and by up to 0.67. DD-r²SCAN's missed by 0.13, HISS's by 0.18 and r²SCAN's by 0.28. Differences within a host missed by 0.14 eV, which is 90% of their mean size, though those over 0.2 eV had the right sign in 93% of pairs. The only three in oxides (Ga₂O₃ and ZnO) were all about 0.4 eV too shallow (34 to 71% of their depth). HSE06's gaps of GaN and AlN are 8% too narrow, and the other hybrids' 5 to 16% too wide. Oxides' gaps may be further off.", "relaxation_energies": "Missed. 20 were too large by 0.17 eV on average (53% of the measured mean), as an offset and not a factor, and the other hybrids' were larger still. In GaN about 0.07 eV of that comes from how the measured ones are defined. Changes within a host were good to 28%, and those over 0.1 eV had the right sign in 96% of pairs. Ten phonon energies were 37% too low, largely as they leave out the ions beyond the cell.", "light": "Missed. All 16 energies were too low, by 0.45 eV on average (17%; DD-r²SCAN's missed by 12% and HISS's by 11%) and by up to 1.3 in ZnO, though changes over 0.2 eV within a host all had the right sign. Ten widths in GaN were within 11% on average, but their order was unreliable.", "cross_sections": "Missed badly. 30 of 44 got a value. The 16 that release under three times their relaxation energy were off by a median factor of 10, and by up to 10⁵. The other 14 were off by a median factor of about 6,000, and by up to 10¹⁰ or more, nearly all too low, as were all 7 at attractive centres.", "barriers": "Missed. The cross-sections' own had a value for only 11, which missed by 0.02 eV on average, or as much as their size. Of the 16 classical barriers on the curves, 8 were under 0.1 eV, and the rest were 0.12 to 2.3 eV. So a high barrier or a small cross-section here doesn't show that the real capture is slow."}, "known_error": "A random sample, of 69 levels of 25 defects, was repeated in HSE06 in a cell about twice as large, at one k-point. In gaps over 2 eV the levels moved by 0.3% of the gap on average, the relaxation energies by 1.5% of their mean and the barriers by 5% of theirs. In narrower gaps those were 1.3%, 7% and 27%, the last mostly in a few cases. Cross-sections typically moved under twofold, but at worst by over 10⁵ (in Ge). By the later, fuller set of those repeats, about one in nine distances between the minima, and one in seven Huang–Rhys factors, moved by 10% or more. Searching 26 crossings in all coordinates changed their barriers by about 20% of their mean, and lowered 5 by over 0.1 eV. In a small cell, VASP's HSE06 repeated 172 sums of the two relaxation energies to 0.3% of their mean in the wider gaps, and to 0.5% in the narrower. In one more it ended in another electronic state, and was 55% higher. A barrier that rests on an extended curve is rough. Searching 61 defects again, with three times the random moves, found a lower state at 7 of their 183 stable charges (4%).", "definitions": "Q is the mass-weighted distance along the straight line from the higher charge's minimum (x = 0) to the lower's (x = 1). A charge's relaxation energy is its energy at the other's structure above its own minimum. Its phonon energy is from the cell's curvature along Q about that minimum, and its Huang–Rhys factor counts the phonons in its relaxation. A barrier on the curves is the least classical energy at which the two states meet, with the carrier at its band's edge. Tunnelling or a crossing off the line can make a real activation energy far lower, and a repulsive centre's field adds to it. Marcus's is (released − λ)²/4λ, for the mean relaxation energy λ, where the two are within twofold. A capture is inverted if it releases more than the final charge's relaxation energy. Light's energies are vertical ones, between the level and that band's edge. They're given where they lie in the gap and both charges keep the carrier on the defect, and don't show that it glows. A width is at half height, for a Gaussian. It takes one vibration along the line for all those in the cell, and so is narrower than they would give wherever soft and stiff ones both take part. A cross-section is for direct capture by many phonons alone, into one final structure, and is the coefficient over √(3kT/m), with the density-of-states mass. It leaves out capture through excited or hydrogen-like states, other vibrations, Auger capture and light, so a real one can be far larger. The carrier is taken to be in its band, though many oxides trap holes by themselves. A host's atom between the sites, with an empty site beside it, has sometimes just swung aside by about 1 Å, with its bonds whole. A small v is a vacancy.", "notes_with_values_in_HSE06_unless_they_name_another_method": ["In this host HSE06 traps a hole with no defect, about 0.12 eV from its band's edge. So a defect binds one only by as much as its level is deeper than that.", "Some of these results are doubtful; see the notes after them."], "band_gap_eV": {"HSE06": 2.6, "DD-r²SCAN": 3.52, "HISS": 3.55, "r²SCAN": 1.67}, "level_above_valence_band_eV": {"HSE06": 2.19, "DD-r²SCAN": 2.51, "HISS": 2.42, "r²SCAN": 1.63}, "distance_between_the_minima_u½Å": {"HSE06": 2.02, "DD-r²SCAN": 2.04, "HISS": 2.05, "r²SCAN": 1.83}, "longest_move_of_an_atom_Å": {"HSE06": 0.12, "DD-r²SCAN": 0.13, "HISS": 0.13, "r²SCAN": 0.1}, "part_of_each_relaxation_energy_from_ions_beyond_the_cell_eV": 0.22, "states": [{"charge": 2, "net_spin_μB": 0, "structure_in_HSE06": "One N lies 0.45 Å from a 4-fold site of O, with 1 Mo at 1.75 Å, 3 In at 2.35 to 2.46 Å and 7 O at 2.59 to 2.99 Å. One Mo lies on a 6-fold site of In, with 1 N at 1.75 Å and 5 O at 1.88 to 2.23 Å. Those two atoms are 1.75 Å apart.", "relaxation_energy_eV": {"HSE06": 0.87, "DD-r²SCAN": 0.91, "HISS": 0.97, "r²SCAN": 0.76}, "phonon_energy_meV": {"HSE06": 38, "DD-r²SCAN": 39, "HISS": 40, "r²SCAN": 38}, "Huang_Rhys_factor": {"HSE06": 20.0, "DD-r²SCAN": 21.0, "HISS": 22.0, "r²SCAN": 17.0}}, {"charge": 1, "net_spin_μB": 1, "structure_in_HSE06": "One N lies 0.38 Å from a 4-fold site of O, with 1 Mo at 1.76 Å, 3 In at 2.26 to 2.47 Å and 5 O at 2.67 to 2.90 Å. One Mo lies on a 6-fold site of In, with 1 N at 1.76 Å and 5 O at 1.99 to 2.21 Å. Those two atoms are 1.76 Å apart.", "relaxation_is_a_rough_one_from_an_extended_curve_in": "r²SCAN", "relaxation_energy_eV": {"HSE06": 0.9, "DD-r²SCAN": 0.96, "HISS": 1.02, "r²SCAN": 0.74}, "phonon_energy_meV": {"HSE06": 37, "DD-r²SCAN": 38, "HISS": 39, "r²SCAN": 37}, "Huang_Rhys_factor": {"HSE06": 22.0, "DD-r²SCAN": 23.0, "HISS": 24.0, "r²SCAN": 17.0}}], "electron_capture": {"reaction": "Mo_In–N_O(+2) + e⁻ → Mo_In–N_O(+1)", "centre": "attractive", "energy_released_eV": {"HSE06": 0.42, "DD-r²SCAN": 1.01, "HISS": 1.13, "r²SCAN": 0.04}, "barrier_rests_on_an_extended_curve_in": "DD-r²SCAN and r²SCAN", "barrier_on_the_curves_eV": {"HSE06": 0.07, "DD-r²SCAN": 0.0, "HISS": 0.0}, "Marcus's_barrier_eV": {"HSE06": 0.06, "DD-r²SCAN": 0.0, "HISS": 0.0, "r²SCAN": 0.17}, "emitted_light_eV": {"DD-r²SCAN": 0.06, "HISS": 0.11}, "absorbed_light_that_frees_the_carrier_eV": {"HSE06": 1.29, "DD-r²SCAN": 1.92, "HISS": 2.09, "r²SCAN": 0.8}, "doubts_on_the_cross_section": "An attractive centre often captures much faster through its hydrogen-like states.", "direct_multiphonon_cross_section_at_300_K_cm²": {"HSE06": 5e-16, "DD-r²SCAN": 7.1e-15, "HISS": 6.7e-15, "r²SCAN": 4.7e-18}, "its_range_among_the_hybrids_in_decades": 1.2, "in_HSE06": {"coupling_eV_per_u½Å": 0.0096, "coupling_taken_at": "Mo_In–N_O(+1)", "Sommerfeld_factor_at_300_K": 14.0, "coefficient_at_300_K_cm³_per_s": 1.3e-08, "cross_section_cm²": {"150 K": 5e-16, "450 K": 5e-16}, "its_activation_energy_near_300_K_eV": 0.0}}, "hole_capture": {"reaction": "Mo_In–N_O(+1) + h⁺ → Mo_In–N_O(+2)", "centre": "repulsive", "energy_released_eV": {"HSE06": 2.19, "DD-r²SCAN": 2.51, "HISS": 2.42, "r²SCAN": 1.63}, "Marcus's_barrier_eV": {"HSE06": 0.48, "DD-r²SCAN": 0.66, "HISS": 0.51, "r²SCAN": 0.26}, "emitted_light_eV": {"HSE06": 1.32, "DD-r²SCAN": 1.6, "HISS": 1.45, "r²SCAN": 0.87}, "its_width_at_0_K_eV": {"HSE06": 0.45, "DD-r²SCAN": 0.46, "HISS": 0.48, "r²SCAN": 0.43}, "absorbed_light_that_frees_the_carrier_eV": {"DD-r²SCAN": 3.46, "HISS": 3.44}, "doubts_on_the_cross_section": "A point charge overstates the repulsion of so heavy or weakly screened a carrier.", "direct_multiphonon_cross_section_at_300_K_cm²": {"HSE06": "under 1e-24", "DD-r²SCAN": "under 1e-24", "HISS": "under 1e-24", "r²SCAN": 2.4e-23}, "in_HSE06": {"coupling_eV_per_u½Å": 0.013, "coupling_taken_at": "Mo_In–N_O(+2)", "Sommerfeld_factor_at_300_K": 3.1e-06}}, "agreement_between_methods": {"the_level_lies": {"in the gap's upper half": "HSE06, DD-r²SCAN, HISS and r²SCAN"}, "the_lower_barrier_on_the_curves_is": {"the electron's": "HSE06, DD-r²SCAN, HISS and r²SCAN"}, "the_electron's_capture_is": {"not inverted": "HSE06 and r²SCAN", "inverted": "DD-r²SCAN and HISS"}, "the_hole's_capture_is": {"inverted": "HSE06, DD-r²SCAN, HISS and r²SCAN"}, "range_of_λ_among_the_hybrids_as_percent_of_its_mean": 11}, "atoms_in_HSE06": {"orbital_that_takes_the_carrier": "By Löwdin's projections at x = 0.5 and one k-point, which can make like atoms differ, it has 71% on Mo1 (mostly d), 6% on O1 (mostly p) and 5% on O2 (mostly p), and 1% on the half of the atoms that is furthest from the defect.", "bonds_and_near_distances_that_change_most_Å_from_+2_to_+1": ["O3–Mo1 1.982 → 2.138", "In6–O3 2.334 → 2.201", "In4–O1 2.392 → 2.263", "O1–Mo1 1.883 → 2.002", "O2–In5 2.384 → 2.269", "O2–Mo1 1.889 → 1.988"], "columns": "atom | place at x = 0, in Å from the defect's middle | move to x = 1, in Å | moments at x = 0 and 1, in μB | Bader charges likewise", "nearest_atoms": ["N1 | -0.29 -0.54 -0.62 | 0.01 -0.07 -0.08 | 0.00 -0.06 | -1.24 -1.32", "Mo1 | 0.29 0.54 0.62 | -0.06 -0.06 -0.05 | 0.00 0.87 | 2.70 2.43", "O1 | 1.67 1.46 -0.28 | 0.00 0.06 -0.08 | 0.00 0.04 | -1.21 -1.28", "O2 | 1.64 -0.29 1.65 | -0.01 -0.04 0.07 | 0.00 0.03 | -1.22 -1.27", "O3 | -0.46 1.73 2.02 | 0.00 0.08 0.09 | 0.00 0.01 | -1.24 -1.30", "O4 | -0.94 1.99 -0.49 | -0.05 -0.03 0.01 | 0.00 0.02 | -1.29 -1.30", "O5 | -0.95 -0.83 1.87 | -0.06 0.02 -0.01 | 0.00 0.01 | -1.29 -1.30", "In1 | 0.60 -2.33 -1.86 | 0.00 0.00 0.00 | 0.00 0.00 | 1.96 1.95", "In2 | -2.02 0.62 -1.86 | 0.01 -0.02 0.00 | 0.00 0.00 | 1.96 1.96", "In3 | -2.02 -1.98 0.39 | 0.00 -0.01 -0.01 | 0.00 0.00 | 1.96 1.96", "In4 | 0.53 2.80 -1.91 | 0.01 -0.02 0.04 | 0.00 0.01 | 1.98 1.97", "In5 | 0.53 -1.65 3.26 | 0.01 0.03 -0.03 | 0.00 0.01 | 1.98 1.97", "In6 | 0.57 3.45 3.20 | -0.01 -0.02 -0.01 | 0.00 0.00 | 1.97 1.97"]}, "curves_in_HSE06": {"columns": "x | Q in u½Å | the cell's energy in eV above its own minimum, of Mo_In–N_O(+2) | of Mo_In–N_O(+1). Brackets mark a point that the curve leaves out, as one charge's electrons are changing their state there or before it, and a dash one that wasn't obtained.", "points": ["-1.73 | -3.49 | 2.625 | –", "-1.31 | -2.64 | 1.422 | –", "-0.89 | -1.79 | 0.620 | –", "-0.45 | -0.91 | 0.153 | (0.777)", "0.00 | 0.00 | 0.000 | 0.681", "0.25 | 0.50 | 0.043 | 0.380", "0.50 | 1.01 | 0.169 | 0.168", "0.75 | 1.51 | 0.372 | 0.042", "1.00 | 2.02 | 0.647 | 0.000", "1.46 | 2.94 | 1.331 | 0.138", "1.96 | 3.95 | 2.331 | 0.600", "2.46 | 4.96 | 3.613 | 1.406", "2.97 | 6.00 | 5.235 | 2.614"]}, "host_crystal": {"primitive_cell_Å": ["5.0785 5.0785 5.0785", "5.0785 -5.0785 -5.0785", "-5.0785 5.0785 -5.0785"], "supercell_matrix": [[-1, 1, 0], [-1, -1, -2], [-1, -2, -1]], "nearest_image_Å": 14.4, "means_over_directions_in_r²SCAN": {"optical_permittivity": 4.31, "static_permittivity": 10.5, "mean_longitudinal_optical_phonon_meV": 70}, "masses_of_one_band_and_valley_in_HSE06": {"electron": {"density_of_states": 0.22, "harmonic_mean": 0.22}, "hole": {"density_of_states": 5.0, "harmonic_mean": 4.4}}}, "notes_on_the_results": {"notes_with_values_in_HSE06_unless_they_name_another_method": ["This Mo_In–N_O(+2) lies 0.08 eV above the lowest that was found at that charge, and so is metastable. The level between the two charges' lowest states is at 2.27 eV from the valence band's edge.", "At the other charge's structure Mo_In–N_O(+1) has a lower electronic state than the one whose values are given: by 0.05 eV in HSE06 (net spin 1 μB)."]}, "run_times": ["HSE06 relaxation and search for lower electronic states in our DFT code, 4 runs (160 atoms): 26 to 50 s each on one H100.", "HSE06 in our DFT code: both charges' relaxations, the points of both curves, and the searches for lower electronic states (160 atoms): 235 s on one H100.", "HSE06 relaxation of the perfect supercell, and band edges in the primitive cell, in our DFT code (160 atoms): 18 s on one H200.", "HSE06 electron–phonon couplings with the band edges in our DFT code (160 atoms): 234 s on one H100.", "DD-r²SCAN in our DFT code: both charges' relaxations, the points of both curves, and the searches for lower electronic states (160 atoms): 332 s on one H100.", "DD-r²SCAN relaxation of the perfect supercell, and band edges in the primitive cell, in our DFT code (160 atoms): 17 s on one H100.", "HISS in our DFT code: both charges' relaxations, the points of both curves, and the searches for lower electronic states (160 atoms): 410 s on one H100.", "HISS relaxation of the perfect supercell, and band edges in the primitive cell, in our DFT code (160 atoms): 38 s on one H200.", "r²SCAN in our DFT code: both charges' relaxations, the points of both curves, and the searches for lower electronic states (160 atoms): 1,177 s on 32 vCPUs (Intel Xeon 6975P-C).", "r²SCAN relaxation of the perfect supercell, and band edges in the primitive cell, in our DFT code (160 atoms): 28 s on 32 vCPUs (AMD EPYC)."]}